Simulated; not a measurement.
{"formula": "Ca2ZrF8", "space_group": "I-42m", "property": "spin–orbit splittings at the band edges", "method": {"name": "r²SCAN with spin–orbit coupling", "program": "dft", "known_error": "In our tests on 11 semiconductors with no atom heavier than tellurium, r²SCAN's split-off energies were typically 5% under the measured ones (in Carrier and Wei, arXiv:cond-mat/0403409), while its gaps are usually too narrow, and its spin splittings have had only one test against measurement (Sakano et al., arXiv:1205.3005)."}, "notes": ["The bands, and so the gap, were made self-consistent with spin–orbit coupling, with no atom moved.", "Coordinates of k are in the reciprocal axes of the conventional cell.", "The remaining notes are on the crystal's structure and ground state.", "The gap of a halide in r²SCAN is typically 25 to 35% too narrow, by our tests."], "values": {"r²SCAN_gap_without_the_coupling_eV": 7.31, "r²SCAN_gap_with_the_coupling_eV": 7.31, "valence_top_at": "zone-boundary point k = (0, 0, 1)", "conduction_bottom_at": "zone-boundary point k = (0, 0, 1)", "valence_spin_splitting_meV": 0, "valence_spin_splitting_coefficient_α_eV_Å": "under 0.05", "conduction_spin_splitting_meV": 0, "conduction_spin_splitting_coefficient_α_eV_Å": "under 0.05"}, "structure": {"cell": {"a": 5.2, "c": 11.217}, "sites": [["Ca", "4e", 0, 0, 0.3274], ["Zr", "2a", 0, 0, 0], ["F", "8i", 0.1792, 0.1792, 0.1633], ["F", "8i", 0.2393, 0.2393, 0.4442]], "relaxed_in": "r²SCAN", "starting_structure": "a calculated one, made by putting other elements into a structure from the Materials Project or the Crystallography Open Database and relaxing it with the learned potential PET-OMat"}, "ground_state": {"method": "r²SCAN", "program": "dft", "energy_above_hull_meV_per_atom": 35, "magnetic_order": "none"}, "notes_on_the_results": {"notes": ["Without the coupling, the valence edge at the zone-boundary point k = (0, 0, 1) has three levels within 114 meV. With it, the second pair of levels there lies 110 meV lower than the first, and the third 122 meV lower. The closest fit to one threefold level has a split-off energy of 18 meV. That doesn't count as a value, since unrelated levels can fit so small an energy by chance.", "Without the coupling, the conduction edge isn't a threefold level that lies clear of the other bands, so it gets no split-off energy.", "Spins at the valence edge: the band's two branches lie within 1 meV of each other. Near the zone-boundary point k = (0, 0, 1) they have no splitting that is linear in k, or one with a coefficient under 0.05 eV Å.", "Spins at the conduction edge: the band's two branches lie within 1 meV of each other. Near the zone-boundary point k = (0, 0, 1) they have no splitting that is linear in k, or one with a coefficient under 0.05 eV Å."]}, "run_times": {"this_property": ["r²SCAN+SOC single point with band energies (11 atoms, 75 k-points, with a search for the band edges over many further k-points): 24 s on 16 vCPUs (AMD EPYC)."]}}